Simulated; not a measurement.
{"formula": "Nb2PtZn3", "space_group": "P6_3/mmc", "property": "relaxed structure and formation energy", "method": {"name": "r²SCAN", "program": "dft", "known_error": "On alloys and other crystals with few anions or none in our tests, it missed measured formation enthalpies by 0.05 eV per atom and volumes by 1.5% on average. Its competing phases and elements may have used any of our builds. Put on one zero, their energies agreed within 0.13 meV per atom in nine of ten, but about one magnetic run in fifty ended in another state."}, "notes": ["A learned potential took the relaxation's first steps, and DFT finished it. No distortion of lower symmetry was looked for, except any that an order of spins or orbitals brings, so the crystal may be unstable against one.", "The values with spin–orbit coupling rest on a further run, with no atom moved. All the others leave it out.", "The hull is built from a list of measured and predicted phases of these elements, in the same method. Most of those were relaxed by a learned potential and then loosely by DFT, which in a few left the potential's cell as it was.", "In our tests the cohesive energies of 22 transition metals missed by 0.4 eV per atom on average, and a compound carries its elements' errors in proportion.", "The states at the Fermi level are averaged over about 0.1 eV.", "The formation energy is relative to bcc Nb, fcc Pt and hcp Zn.", "Our list of phases has no other structure of this formula, so none was compared."], "values": {"formation_energy_eV_per_atom": -0.37, "energy_above_hull_meV_per_atom": 41, "cohesive_energy_eV_per_atom": 4.2, "band_gap_eV": 0.0, "states_at_fermi_level_per_eV_per_atom": 0.63, "unenhanced_sommerfeld_coefficient_mJ_per_K2_per_mol_of_atoms": 1.49, "density_g_per_cm3": 10.61, "volume_Å3_per_atom": 15.05, "magnetic_order": "none", "formation_energy_with_spin_orbit_eV_per_atom": -0.371, "band_gap_with_spin_orbit_eV": 0.0, "states_at_fermi_level_with_spin_orbit_per_eV_per_atom": 0.6, "dimensions_of_bonding": 3, "is_polar": false, "nearest_neighbours_Å": {"Zn–Zn": 2.43, "Pt–Zn": 2.55, "Nb–Zn": 2.94}, "neighbours": {"Nb": "9 Zn (6 at 2.94 and 3 at 2.96 Å), 3 Pt at 2.95 Å and 4 Nb (1 at 3.03 and 3 at 3.10 Å)", "Pt": "6 Zn at 2.55 Å and 6 Nb at 2.95 Å [icosahedron]", "Zn": "4 Zn (2 at 2.43 and 2 at 2.60 Å), 2 Pt at 2.55 Å and 6 Nb (4 at 2.94 and 2 at 2.96 Å) [icosahedron]"}, "lowest_mixture_of_other_formulas": [{"formula": "NbZn2", "space_group": "P6_3/mmc", "share_of_atoms": 0.5, "formation_energy_eV_per_atom": -0.232, "structure_is_from": "the Materials Project"}, {"formula": "NbPtZn", "space_group": "P6_3/mmc", "share_of_atoms": 0.5, "formation_energy_eV_per_atom": -0.589, "structure_is_by_analogy": true}], "energy_above_that_mixture_meV_per_atom": 41}, "structure": {"cell": {"a": 5.03, "c": 8.246}, "sites": [["Nb", "4f", "1/3", "2/3", 0.0662], ["Pt", "2a", 0, 0, 0], ["Zn", "6h", 0.8279, 0.6558, 0.25]], "relaxed_in": "r²SCAN", "before_relaxation": {"source": "a calculated one from the Alexandria database", "space_group": "P6_3/mmc", "cell": {"a": 5.075, "c": 8.314}, "sites": [["Nb", "4f", "1/3", "2/3", 0.067], ["Pt", "2a", 0, 0, 0], ["Zn", "6h", 0.8279, 0.6558, 0.25]]}}, "notes_on_the_results": {"notes": ["No lower state came from starting with parallel or opposed spins."]}, "run_times": {"relaxation_and_ground_state": ["The learned potential PET-MAD, first guess at the structure, which DFT may not use (12 atoms): 11 s on 4 vCPUs (Intel Xeon).", "r²SCAN single point, 10 runs (12 atoms): from 10 s (240 k-points, light settings) to 33 s (600 k-points) on 4 vCPUs, summing to 3.6 min.", "r²SCAN single point, 2 runs (24 atoms, 120 k-points, spin-polarised, light settings): 24 to 39 s each on 16 vCPUs (AMD EPYC).", "r²SCAN relaxation (12 atoms, 320 k-points, 5 steps): 7 s on 16 vCPUs (AMD EPYC).", "r²SCAN single point with band energies (12 atoms, 320 k-points, bands at 125 k-points): 6 s on 16 vCPUs (AMD EPYC).", "r²SCAN single point with density of states (12 atoms, 144 k-points, 1,152-point k-mesh for the density of states): 22 s on 4 vCPUs (AMD EPYC).", "r²SCAN+SOC single point with density of states (12 atoms, 144 k-points, 1,152-point k-mesh for the density of states): 21 s on 16 vCPUs (AMD EPYC).", "Together these used 43 vCPU-minutes."]}}